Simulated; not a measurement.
{"formula": "TlPbAsF6", "space_group": "P3", "property": "one free layer's structure and bands, and the energy to peel it off the crystal", "method": {"name": "r²SCAN+rVV10", "program": "dft", "known_error": "In our tests its exfoliation energies lay within the wide scatter of measurements for three crystals and 35% under the one measurement for a fourth, the gaps of 11 monolayers were on average a fifth narrower than tunnelling spectra give on a substrate (which itself narrows them), and the ionisation energies of three dichalcogenides were within 0.15 eV of the usual values on a substrate, so that with the narrow gaps their affinities came out 0.4 to 0.6 eV too large, while wide-gap BN's ionisation energy was 1.5 eV too small."}, "notes": ["Energies are for each Å² that the layer has in the crystal.", "A layer's two faces differ, and the crystal's layers all point one way, so the free layer's energy includes that of the field across it, which the crystal lacks.", "The layer is polar, so its ionisation energies and affinities are for its lower face and then its upper one, by the heights in its structure.", "The layer's values leave out spin–orbit coupling, which can narrow a gap by up to about 1 eV, and move its edges, where they have Tl or Pb states.", "The layer was relaxed with about 14 Å of vacuum between its images, keeping its symmetry, and wasn't tested for distortions or unstable vibrations.", "The space group and the ground state are the bulk crystal's, as are the sizes of the errors in the later notes, though their warnings about the method hold for the layer too.", "The remaining notes are on the crystal's structure and ground state.", "Without spin–orbit coupling, the gap in r²SCAN+rVV10 of a halide of Tl or Pb is typically about 10% too narrow.", "With spin–orbit coupling a gap in r²SCAN+rVV10 is usually too narrow, so it needn't be nearer the real one than the gap without."], "caution": "Some of these results are doubtful; see the notes after them.", "values": {"exfoliation_energy_meV_per_Å2": null, "exfoliation_energy_without_relaxing_the_layer_meV_per_Å2": 104.2, "layer_band_gap_eV": null, "layer_spacing_in_the_crystal_Å": 3.9, "shortest_contact_between_layers_Å": 2.47}, "structure": {"free_layer": {"layer_group_in_its_standard_setting": "p3", "cell": {"a": 5.559, "b": 5.559, "gamma": 120.0}, "columns": ["element", "x", "y", "height_Å"], "atoms": [["Tl", 0.0, 0.0, -0.134], ["Pb", 0.6667, 0.3333, -2.905], ["As", 0.3333, 0.6667, 2.905], ["F", 0.3437, 0.3182, -1.697], ["F", 0.6818, 0.0255, -1.697], ["F", 0.9745, 0.6563, -1.697], ["F", 0.0257, 0.5167, 2.044], ["F", 0.4833, 0.5089, 2.044], ["F", 0.4911, 0.9743, 2.044]], "relaxed_in": "r²SCAN+rVV10"}, "bulk_crystal": {"cell": {"a": 6.534, "c": 3.898}, "sites": [["Tl", "1a", 0, 0, 0], ["Pb", "1b", "1/3", "2/3", 0.4268], ["As", "1c", "2/3", "1/3", 0.6838], ["F", "3d", 0.0676, 0.4148, 0.8375], ["F", "3d", 0.4241, 0.2882, 0.4133]], "relaxed_in": "r²SCAN+rVV10", "starting_structure": "a calculated one from the Alexandria database"}}, "ground_state": {"method": "r²SCAN+rVV10", "program": "dft", "energy_above_hull_meV_per_atom": 40, "magnetic_order": "none"}, "repeats": [{"of": "the peeling of one layer", "report": ["It gave no result. It wasn't repeated, since its cell didn't settle into a minimum."]}], "notes_on_the_results": {"notes": ["The state of the free layer is in doubt, since its cell was still changing at our limit on its steps. So the relaxed layer's figures are unreliable, and none is given as a value. Its structure is given as its runs left it.", "The layer changes its shape when it's freed, with atoms moving by up to 1.2 Å.", "Where the edges lie is less sure than the gap, since other valleys may come close.", "The layer's gap in HSE06 isn't given, since that is set up only for a layer with a gap of its own whose two faces' vacuum levels differ by under 0.5 eV.", "In the DFT code's r²SCAN+rVV10, with no dipole correction, the layer's gap is 3.45 eV with spin–orbit coupling and 3.41 eV without. Without the dipole correction, the field of the layer's images can move both these results, so neither can be set against the 3.19 eV that it has with that correction.", "The gap with spin–orbit coupling isn't given as a value, since its run lacks a dipole correction.", "The free layer's field may be why its gap is narrower than the crystal's. Its two edges would then lie towards opposite faces, and light might be only weakly absorbed between them. Neither was calculated.", "The shortest contact between the crystal's layers is As–F, which may be partly a chemical bond, unlike those in the van der Waals crystals of our tests."]}, "run_times": {"this_property": ["r²SCAN+rVV10 single point, 5 runs (9 atoms): from 6 s to 19 s (both of those: 112 k-points) on 4 vCPUs (Intel Xeon), summing to 62 s.", "r²SCAN+rVV10 relaxation in a fixed cell, 10 runs (9 atoms, 16 k-points, cell with vacuum): from 20 s (5 steps) to 57 s (13 steps) on 4 vCPUs (Intel Xeon), summing to 5.7 min.", "r²SCAN+rVV10 single point with band energies, 2 runs (9 atoms, 16 k-points, bands at 40 k-points, cell with vacuum): 12 s each on 16 vCPUs (Intel Xeon).", "r²SCAN+rVV10 single point with band energies, 2 runs (9 atoms, 16 k-points, bands at 28 k-points, cell with vacuum): 29 to 36 s each on 4 vCPUs (Intel Xeon).", "r²SCAN+rVV10+SOC single point with band energies (9 atoms, 12 k-points, bands at 10 k-points, cell with vacuum): 18 s on 16 vCPUs (Intel Xeon).", "Together these used 42 vCPU-minutes."]}}